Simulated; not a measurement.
{"formula": "AgBr", "space_group": "Fm-3m", "property": "the electronic permittivity and Born charges in a chosen functional, on the same structure", "method": {"name": "the electrons' response, starting from the crystal as relaxed in r²SCAN", "program": "our DFT code", "settings": {"functional": "pbesol"}, "run_in": "PBEsol", "as_run": ["Our DFT code calculated the response to a field by perturbation theory in PBEsol, on the structure from r²SCAN."], "by_quantity": ["birefringence: PBEsol, on the structure from r²SCAN, of the electrons alone, at long wavelengths; in size", "electronic permittivity: PBEsol, on the structure from r²SCAN", "refractive index: PBEsol, on the structure from r²SCAN, of the electrons alone, at long wavelengths"], "in_general": "Perturbation theory in the chosen functional, with no U, gives the electrons' response to a uniform field, with local fields and exchange and correlation. The structure and magnetic order stay the ground state's, so a difference between functionals is the electrons' alone. Against about 20 crystals' measurements, the mean permittivity in PBEsol was typically 10% high, in r²SCAN 4% high and in HSE06 2% off, more at narrow gaps. Our DFT code, or in a repeat VASP, gives the permittivity and the Born charges, and our own scripts impose the crystal's symmetry and the charges' sum rule, and take square roots for the indices."}, "notes": ["Our DFT code calculated the response to a field by perturbation theory in PBEsol, on the structure from r²SCAN."], "values": {"electronic_permittivity_in_PBEsol": 6.3, "refractive_index_in_PBEsol": 2.51, "birefringence_in_PBEsol": 0}, "structure": {"cell": {"a": 5.785}, "sites": [["Ag", "4a", 0, 0, 0], ["Br", "4b", 0.5, 0.5, 0.5]], "relaxed_in": "r²SCAN", "starting_structure": "a measured one from the Crystallography Open Database"}, "notes_on_the_results": {"notes": ["Electronic permittivity ε∞, with the ions held: 6.30. Well below the gap and above the vibrations, the mean gives a refractive index of 2.510.", "Born charges in e, as means over directions: Ag +1.54, Br −1.54."]}, "run_times": {"this_calculation": ["Our DFT code, PBEsol single point (2 atoms, 6×6×6 k-mesh): 1 s on 4 vCPUs (Intel Xeon).", "Our DFT code, PBEsol DFPT permittivity and Born charges with their ground state (2 atoms, 6×6×6 k-mesh, 6×6×6 k-mesh for the field's response in a reduced basis): 8 s on 4 vCPUs (Intel Xeon).", "Together these used 36 vCPU-seconds."]}}